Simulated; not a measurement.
{"material": "amorphous SiO₂/largely crystalline HfO₂ with an oxide layer of 50% Ca and 50% Nb, at 3.6×10¹⁴ cations/cm²", "family": "thinner and thicker dipole layers between amorphous silica and largely crystalline hafnia", "design": {"dopant": "Ca", "codopant": "Nb", "share": 50, "cations": 4}, "added_cations_1e14_per_cm2": {"Ca": 1.81, "Nb": 1.81}, "method": "Learned potentials made this structure. NEP89 quenched the two films, and PET-MAD relaxed them, and then, with every mass set to 25 u, melted the middle of the stack at 5000 K, held it at 3200 K for 4.5 ps, cooled it to 1400 K in 9 ps and then to 100 K, and relaxed it. r²SCAN at 500 eV (PAW, Γ point, dipole correction) then relaxed it for up to 12 steps, towards 0.12 eV/Å. Atoms tagged 0 stayed where the potentials put them, and those tagged 2 moved as one body. The undoped stacks' and crystalline oxides' values were calculated beforehand in the DFT code, with the same PAW files. A threshold shift is the vacuum step of a blank, which is the same stack with a layer of HfO₂, less this stack's. The blank's layer has as many cations as this one. What HSE06 adds to the blank is taken from a blank with eight. No cell was tested for whether bonds still join the silica to the hafnia.", "check_against_measurements": "At this dose the method failed its check. With La, Al and Y, mean shifts from the blank were 0.165 V off, where predicting no shift gives 0.166, though the three came out in the measured order. From the stack with no layer, which wasn't the check's zero, they were 0.05 V off. The measured values were interpolated or scaled from other doses, and the other elements and quantities are unchecked at this one. No measured shift was compared for Ca. No measured shift was compared for Nb.", "limits": "There is no silicon channel, gate metal or fixed charge, and the layer was put at the interface by hand. The potentials have no explicit long-range electrostatics. PET-MAD's energies favour large dipoles more than r²SCAN's do, so it probably exaggerates differences between layers. The slab's free faces can set its gap. The melt's height is fixed by an assumed volume for each oxide, which the added thickness mostly repeats.", "note": "This is one small glass. Its step scatters from glass to glass by 0.6 to 1.2 V, depending on the layer, so only the mean of many is a prediction. A state's shares are as the DFT code divides it among the atoms, and another division would give other shares.", "zero_of_the_shifts": "The blank only adds HfO₂ to HfO₂, which should shift nothing, yet its vacuum step lies 0.21 ± 0.05 V from that of the stack with no layer, for an unknown cause. So the zero of these shifts is unsure by about that much, and those from the blank were mostly more negative than the measured ones.", "threshold_shift_of_all_cells_V": {"mean": -0.224, "standard_error": 0.067, "cells": 128, "mean_from_the_stack_with_no_layer": -0.011}, "r2SCAN": {"vacuum_step_hafnia_less_silica_eV": -1.374, "slab_gap_eV": 2.782, "highest_filled_state_shares": {"O": 0.94, "Si": 0.04, "Hf": 0.0, "Nb": 0.0, "Ca": 0.01}, "lowest_empty_state_shares": {"O": 0.3, "Si": 0.0, "Hf": 0.05, "Nb": 0.65, "Ca": 0.0}, "threshold_shift_V": -0.293, "largest_force_left_eV_per_angstrom": 0.087, "dopants": {"Ca": {"effective_coordination_number": 4.13, "oxygen_bond_angstrom": 2.328, "share_of_its_oxygens_on_Si": 0.22, "share_of_its_oxygens_on_Hf": 0.89}, "Nb": {"effective_coordination_number": 5.29, "oxygen_bond_angstrom": 1.97, "share_of_its_oxygens_on_Si": 0.18, "share_of_its_oxygens_on_Hf": 0.82}}, "Si_O_Si_bridges": 45, "oxygens_on_one_Si": 6, "O_O_bonds": 0}, "structure_from_the_learned_potentials": {"cell_angstrom": [10.5, 10.5, 28.0], "elements": "O O O Si O O Si O O Si Si Si O O Si Si O Si O Si O Si Si Si O O Si O Si O O O Si Si O O Si O O Si O O Si O O O O O O O O O O Si O Si Si O O Si O O O O O O O O Si O O O O O O O Hf Hf Hf Hf Hf Hf O Hf O Hf O O O O Hf O Hf O O O Hf O O Hf O O O O O O Hf Hf O O O O Hf Hf O O O O O O O O O O Hf O O O O O Hf Hf Hf Hf O Hf O Hf O O O O O Hf O O Nb Nb Ca O O O O O Ca", "tags": "10010000100000111011110111110010001010000100001011110011000110000111010121122221211111121222112222112211111121212121211121222121221122221212122111111111111", "positions_angstrom": [[1.321, 10.23, 12.864], [1.394, 6.51, 7.554], [8.62, 4.161, 5.297], [0.361, 6.574, 11.163], [8.257, 10.079, 8.836], [5.277, 7.773, 5.768], [3.845, 8.242, 6.336], [9.301, 0.424, 6.735], [5.368, 8.074, 10.412], [4.896, 7.31, 9.047], [1.675, 0.043, 8.922], [8.517, 4.153, 8.425], [9.757, 8.275, 7.468], [2.667, 0.768, 7.885], [8.325, 10.077, 10.485], [6.92, 2.36, 11.231], [5.543, 2.365, 12.148], [6.628, 7.547, 6.622], [4.096, 6.046, 9.76], [2.658, 0.188, 12.084], [4.03, 2.077, 9.99], [6.545, 7.753, 11.541], [4.367, 3.67, 6.339], [4.468, 10.016, 14.472], [9.789, 10.119, 11.223], [9.686, 5.612, 11.776], [8.21, 5.102, 11.304], [0.483, 7.883, 12.087], [2.022, 5.938, 6.171], [6.277, 7.185, 8.189], [7.784, 8.648, 10.968], [3.202, 4.806, 6.205], [3.911, 0.792, 6.875], [8.727, 9.536, 7.386], [6.478, 2.711, 9.696], [3.847, 7.892, 7.94], [10.492, 9.376, 12.492], [3.892, 2.138, 5.917], [4.679, 3.568, 7.929], [0.535, 7.675, 8.274], [0.061, 2.708, 6.465], [7.845, 3.574, 11.819], [7.195, 4.681, 5.967], [7.486, 8.92, 6.554], [1.434, 8.998, 8.518], [0.747, 5.16, 5.455], [6.32, 7.134, 18.832], [3.81, 9.864, 6.094], [10.493, 7.062, 9.668], [7.564, 0.879, 11.131], [6.304, 8.106, 13.054], [2.905, 1.8, 12.31], [7.202, 4.192, 7.505], [10.064, 4.243, 6.116], [7.028, 6.161, 11.548], [3.416, 5.694, 11.208], [5.148, 2.332, 8.857], [7.341, 6.294, 5.906], [0.371, 0.977, 8.721], [4.039, 2.605, 11.508], [2.314, 10.469, 10.469], [2.702, 7.331, 5.582], [9.688, 4.899, 7.568], [8.979, 2.593, 8.541], [5.714, 4.137, 5.489], [1.807, 5.85, 11.139], [3.722, 4.158, 11.594], [8.318, 4.99, 9.721], [9.943, 1.676, 7.59], [4.04, 6.467, 12.497], [5.21, 1.019, 7.87], [3.978, 10.059, 12.853], [9.877, 0.879, 22.703], [1.295, 6.975, 16.923], [8.337, 1.634, 16.954], [1.128, 3.272, 20.687], [2.88, 4.689, 21.169], [1.128, 2.026, 22.275], [8.134, 7.271, 22.278], [9.822, 5.726, 17.09], [6.38, 4.69, 21.168], [8.14, 3.129, 18.54], [9.855, 1.828, 18.913], [8.028, 8.29, 18.516], [1.039, 4.421, 17.076], [2.98, 0.494, 17.209], [6.425, 4.423, 19.005], [8.139, 8.52, 20.696], [4.643, 1.769, 16.859], [1.129, 5.8, 20.888], [9.88, 9.935, 21.181], [1.131, 8.521, 20.695], [1.106, 3.055, 18.568], [9.815, 7.148, 18.573], [9.884, 8.568, 22.658], [2.879, 8.569, 22.651], [8.129, 2.024, 22.273], [2.877, 3.322, 22.644], [7.833, 7.071, 16.843], [6.32, 5.754, 17.247], [9.878, 3.32, 22.649], [4.628, 0.551, 20.885], [9.855, 9.711, 19.011], [8.177, 9.688, 16.956], [6.5, 9.706, 18.984], [2.813, 7.127, 18.872], [4.568, 8.227, 18.609], [2.853, 5.632, 17.318], [4.631, 5.804, 20.88], [6.43, 1.89, 18.633], [6.377, 3.321, 22.639], [2.841, 4.415, 19.01], [2.877, 9.938, 21.178], [6.353, 0.427, 17.159], [2.884, 6.127, 22.697], [4.667, 4.349, 17.142], [8.131, 0.547, 20.889], [9.855, 4.373, 19.012], [0.649, 9.435, 16.805], [2.894, 1.942, 18.692], [2.879, 0.881, 22.7], [4.524, 6.885, 17.062], [1.127, 0.549, 20.89], [4.626, 3.277, 20.685], [6.379, 9.938, 21.177], [0.984, 1.441, 17.085], [6.381, 6.127, 22.696], [4.66, 9.752, 17.321], [8.135, 3.272, 20.687], [8.132, 5.8, 20.885], [0.686, 8.061, 15.179], [4.677, 2.994, 18.592], [4.628, 2.027, 22.269], [4.632, 7.273, 22.275], [9.88, 6.125, 22.701], [9.881, 4.687, 21.173], [3.177, 0.161, 15.242], [1.131, 7.272, 22.28], [3.213, 5.286, 15.224], [6.382, 8.569, 22.649], [2.674, 9.693, 18.883], [4.63, 8.526, 20.693], [6.377, 0.88, 22.698], [1.111, 8.264, 18.553], [5.779, 5.73, 15.07], [2.374, 7.595, 14.419], [4.197, 6.741, 14.386], [9.814, 0.498, 17.509], [7.584, 8.36, 14.812], [5.897, 0.174, 15.029], [9.899, 6.582, 15.278], [9.764, 9.137, 13.935], [4.722, 8.469, 14.956], [8.116, 4.497, 17.019], [4.729, 3.56, 15.082]]}, "structure_after_r2SCAN": {"cell_angstrom": [10.5, 10.5, 28.0], "elements": "O O O Si O O Si O O Si Si Si O O Si Si O Si O Si O Si Si Si O O Si O Si O O O Si Si O O Si O O Si O O Si O O O O O O O O O O Si O Si Si O O Si O O O O O O O O Si O O O O O O O Hf Hf Hf Hf Hf Hf O Hf O Hf O O O O Hf O Hf O O O Hf O O Hf O O O O O O Hf Hf O O O O Hf Hf O O O O O O O O O O Hf O O O O O Hf Hf Hf Hf O Hf O Hf O O O O O Hf O O Nb Nb Ca O O O O O Ca", "tags": "10010000100000111011110111110010001010000100001011110011000110000111010121122221211111121222112222112211111121212121211121222121221122221212122111111111111", "positions_angstrom": [[1.162, 10.393, 12.756], [1.394, 6.51, 7.554], [8.62, 4.161, 5.297], [0.29, 6.615, 11.166], [8.257, 10.079, 8.836], [5.277, 7.773, 5.768], [3.845, 8.242, 6.336], [9.301, 0.424, 6.735], [5.348, 8.127, 10.367], [4.896, 7.31, 9.047], [1.675, 0.043, 8.922], [8.517, 4.153, 8.425], [9.757, 8.275, 7.468], [2.667, 0.768, 7.885], [8.275, 10.096, 10.455], [6.892, 2.368, 11.237], [5.494, 2.39, 12.112], [6.628, 7.547, 6.622], [4.064, 6.068, 9.767], [2.527, 0.314, 12.02], [3.987, 2.166, 9.968], [6.511, 7.787, 11.492], [4.367, 3.67, 6.339], [4.114, 10.118, 14.343], [9.789, 10.163, 11.032], [9.612, 5.671, 11.795], [8.155, 5.128, 11.298], [0.401, 7.946, 12.093], [2.022, 5.938, 6.171], [6.277, 7.185, 8.189], [7.784, 8.656, 10.953], [3.202, 4.806, 6.205], [3.911, 0.792, 6.875], [8.727, 9.536, 7.386], [6.479, 2.691, 9.69], [3.847, 7.892, 7.94], [10.392, 9.482, 12.358], [3.892, 2.138, 5.917], [4.679, 3.568, 7.929], [0.535, 7.675, 8.274], [0.061, 2.708, 6.465], [7.806, 3.596, 11.812], [7.195, 4.681, 5.967], [7.486, 8.92, 6.554], [1.434, 8.998, 8.518], [0.747, 5.16, 5.455], [5.673, 7.277, 18.529], [3.81, 9.864, 6.094], [10.455, 7.093, 9.664], [7.523, 0.877, 11.16], [6.193, 8.187, 12.961], [2.832, 1.919, 12.277], [7.202, 4.192, 7.505], [10.064, 4.243, 6.116], [6.958, 6.185, 11.496], [3.326, 5.755, 11.192], [5.148, 2.332, 8.857], [7.341, 6.294, 5.906], [0.371, 0.977, 8.721], [4.006, 2.687, 11.482], [2.291, 10.534, 10.432], [2.702, 7.331, 5.582], [9.688, 4.899, 7.568], [8.979, 2.593, 8.541], [5.714, 4.137, 5.489], [1.708, 5.834, 11.102], [3.724, 4.25, 11.665], [8.315, 4.987, 9.722], [9.943, 1.676, 7.59], [3.795, 6.662, 12.443], [5.21, 1.019, 7.87], [3.813, 10.108, 12.708], [9.224, 1.029, 22.405], [0.65, 7.057, 16.699], [7.7, 1.747, 16.709], [0.474, 3.423, 20.389], [2.227, 4.84, 20.87], [0.474, 2.177, 21.977], [7.48, 7.422, 21.98], [9.17, 5.888, 16.825], [5.726, 4.841, 20.87], [7.504, 3.258, 18.256], [9.228, 1.974, 18.635], [7.408, 8.416, 18.256], [0.399, 4.536, 16.767], [2.346, 0.597, 16.918], [5.797, 4.564, 18.721], [7.486, 8.671, 20.397], [3.989, 1.894, 16.609], [0.476, 5.95, 20.59], [9.227, 10.086, 20.883], [0.478, 8.672, 20.397], [0.465, 3.191, 18.262], [9.202, 7.302, 18.33], [9.23, 8.718, 22.359], [2.226, 8.72, 22.353], [7.475, 2.175, 21.975], [2.224, 3.472, 22.345], [7.279, 7.126, 16.642], [5.71, 5.834, 16.991], [9.225, 3.471, 22.35], [3.975, 0.702, 20.586], [9.243, 9.869, 18.724], [7.623, 9.787, 16.685], [5.903, 9.847, 18.702], [2.212, 7.244, 18.587], [3.935, 8.342, 18.313], [2.221, 5.727, 17.016], [3.977, 5.954, 20.582], [5.786, 2.048, 18.375], [5.723, 3.471, 22.341], [2.182, 4.536, 18.716], [2.224, 10.088, 20.879], [5.762, 0.577, 16.93], [2.23, 6.277, 22.398], [4.026, 4.469, 16.896], [7.478, 0.698, 20.591], [9.21, 4.534, 18.709], [0.134, 9.566, 16.552], [2.223, 2.057, 18.398], [2.225, 1.032, 22.401], [3.888, 7.008, 16.715], [0.473, 0.7, 20.592], [3.973, 3.428, 20.386], [5.725, 10.089, 20.878], [0.334, 1.584, 16.757], [5.727, 6.278, 22.397], [4.041, 9.896, 17.087], [7.481, 3.422, 20.389], [7.478, 5.951, 20.586], [0.253, 8.182, 14.978], [4.007, 3.109, 18.317], [3.974, 2.178, 21.971], [3.978, 7.424, 21.976], [9.226, 6.276, 22.402], [9.227, 4.838, 20.874], [2.723, 0.202, 14.985], [0.477, 7.423, 21.981], [2.643, 5.382, 14.968], [5.728, 8.72, 22.35], [2.042, 9.824, 18.614], [3.976, 8.676, 20.394], [5.723, 1.031, 22.399], [0.508, 8.383, 18.301], [5.267, 5.715, 14.906], [2.048, 7.808, 14.418], [3.783, 6.878, 14.344], [9.204, 0.638, 17.234], [7.419, 8.402, 14.664], [5.422, 0.445, 14.883], [9.294, 6.835, 15.024], [9.52, 9.344, 13.723], [4.494, 8.595, 14.784], [7.493, 4.593, 16.726], [4.081, 3.624, 14.819]]}, "run_times": ["melt and quench of 2 cells with the learned potential PET-MAD, 64 runs (155 atoms): 2,238 to 5,243 s each on 4 vCPUs (AMD EPYC, Intel Xeon).", "r²SCAN relaxation, 128 runs (155 atoms): 98 to 640 s each on 16 vCPUs (AMD EPYC, Intel Xeon).", "HSE06 single point, 4 runs (155 atoms): 400 to 647 s each on 16 vCPUs (AMD EPYC)."]}